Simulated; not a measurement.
{"formula": "GaN", "space_group": "F-43m", "property": "the optical frequencies, with the atoms that move in each", "method": {"name": "lattice dynamics at Γ, starting from the crystal as relaxed in revPBE", "program": "our DFT code", "run_in": "revPBE", "as_run": ["Our DFT code calculated the vibrations at Γ by perturbation theory in revPBE, for the relaxed crystal."], "in_general": "The harmonic frequencies at the zone centre of the primitive cell are calculated in the ground state's own method and magnetic order, for a metal or an insulator. They leave out the longitudinal shift, anharmonicity and the rest of the zone, so they can't show that a crystal is stable. Against 15 or more crystals' measurements, r²SCAN's and HSE06's highest frequency was typically 2 or 3% off, more if soft. Our DFT code gives the force constants, or VASP the forces on displaced atoms, from which our own scripts take them. The scripts impose the crystal's symmetry and the acoustic sum rule, and find the modes."}, "notes": ["Our DFT code calculated the vibrations at Γ by perturbation theory in revPBE, for the relaxed crystal."], "values": {"lowest_optical_vibration_at_Γ_in_cm⁻¹": 507, "highest_vibration_at_Γ_without_the_longitudinal_shift_in_cm⁻¹": 507}, "structure": {"cell": {"a": 4.574}, "sites": [["Ga", "4a", 0, 0, 0], ["N", "4c", 0.25, 0.25, 0.25]], "relaxed_in": "revPBE", "starting_structure": "a calculated one from the Open Quantum Materials Database"}, "notes_on_the_results": {"notes": ["Optical vibrations at Γ in cm⁻¹: 507 (×3). Its kinetic energy is 83% N and 17% Ga. In a polar crystal these are the transverse frequencies.", "Each element's frequency in cm⁻¹, if one of its atoms moved in every primitive cell, all in step, with the other atoms held, as a root mean square over sites and directions: Ga 207 and N 463. That leaves out the forces between an atom and its own copies, the nearest 3.2 Å away, so an atom that moved alone could be far faster. The root mean square of all the frequencies at Γ, with the three acoustic ones as zero, is 359 cm⁻¹."]}, "run_times": {"this_calculation": ["Our DFT code, revPBE DFPT Γ-point phonons with their ground state (2 atoms, 10×10×10 k-mesh): 5 s on 4 vCPUs (AMD EPYC)."]}}